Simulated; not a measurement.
{"formula": "MgAl2Te4", "space_group": "R-3m", "property": "relaxed structure and formation energy", "method": {"name": "r²SCAN+rVV10", "program": "our DFT code", "known_error": "On layered crystals in our tests, it missed measured formation enthalpies by 0.08 eV per atom and volumes by 1.9% on average. Its competing phases and elements may have used any of our builds. Put on one zero, their energies agreed within 0.13 meV per atom in nine of ten, but about one magnetic run in fifty ended in another state."}, "notes": ["The values with spin–orbit coupling rest on a further run, with no atom moved. All the others leave it out. In our tests on six compounds, our DFT code and VASP differed by 0.01 eV per atom on average in the coupling's effect on the formation energy.", "The hull is built from a list of measured and predicted phases of these elements, in the same method. Most of those were relaxed by a learned potential and then loosely by DFT, which in a few left the potential's cell as it was.", "A label such as Te1 counts that element's sites, in the structure's order.", "The formation energy is relative to hcp Mg, fcc Al and trigonal Te.", "Without spin–orbit coupling, a narrow gap in r²SCAN+rVV10 of a compound of Sb, Te, Hg or Tl can be too wide as well as too narrow.", "With spin–orbit coupling a gap in r²SCAN+rVV10 is usually too narrow, so it needn't be nearer the real one than the gap without."], "caution": "Some of these results are doubtful; see the notes after them.", "structure": {"cell": {"a": 4.218, "c": 42.175}, "sites": [["Mg", "3a", 0, 0, 0], ["Al", "6c", 0, 0, 0.237], ["Te", "6c", 0, 0, 0.1243], ["Te", "6c", 0, 0, 0.2966]], "relaxed_in": "r²SCAN+rVV10", "before_relaxation": {"source": "a calculated one from the Alexandria database", "space_group": "R-3m", "cell": {"a": 4.268, "c": 44.326}, "sites": [["Mg", "3a", 0, 0, 0], ["Al", "6c", 0, 0, 0.2411], ["Te", "6c", 0, 0, 0.1192], ["Te", "6c", 0, 0, 0.2985]]}}, "values": {"formation_energy_eV_per_atom": -0.656, "energy_above_hull_meV_per_atom": 32, "cohesive_energy_eV_per_atom": 3.42, "band_gap_eV": 1.09, "gap_is_direct": false, "least_direct_gap_eV": 1.21, "density_g_per_cm3": 4.51, "volume_Å3_per_atom": 30.95, "magnetic_order": "none", "formation_energy_with_spin_orbit_eV_per_atom": -0.646, "band_gap_with_spin_orbit_eV": 0.84, "least_direct_gap_with_spin_orbit_eV": 0.96, "dimensions_of_bonding": 2, "is_polar": false, "nearest_neighbours_Å": {"Al–Te": 2.52, "Mg–Te": 2.89}, "neighbours": {"Mg": "6 Te at 2.89 Å [MgTe₆ octahedron, angles 86 to 94°]", "Al": "4 Te (1 at 2.52 and 3 at 2.71 Å) [AlTe₄ tetrahedron, angles 102 to 116°]", "Te1": "3 Al at 2.71 Å", "Te2": "1 Al at 2.52 Å and 3 Mg at 2.89 Å"}, "lowest_mixture_of_other_formulas": [{"formula": "Al2Te3", "space_group": "P2_1/c", "share_of_atoms": 0.714, "formation_energy_eV_per_atom": -0.526, "structure_is_from": "the Materials Project"}, {"formula": "MgTe", "space_group": "P6_3mc", "share_of_atoms": 0.286, "formation_energy_eV_per_atom": -1.029, "structure_is_from": "the Materials Project"}], "energy_above_that_mixture_meV_per_atom": 14}, "notes_on_the_results": {"notes": ["DFT reaches this structure both by itself and after a learned potential has taken the relaxation's first steps. No distortion of lower symmetry was looked for, except any that an order of spins or orbitals brings, so the crystal may be unstable against one.", "Through its 6 Te, Mg shares edges with 6 Mg, and corners with 6 Al. Through its 4 Te, Al shares corners with 3 Mg and 6 Al (Al–Te–Al 102°).", "The strongest bonds, judged by their lengths, form layers, and the shortest contact between those is Te–Te at 4.32 Å.", "The crystal lies 32 meV per atom above another structure of this formula, one built by analogy with a form of ZnAl₂Te₄, in space group I-4. That structure has a formation energy of −0.688 eV per atom and 32.2 Å³ per atom, and is listed with 7 atoms in its primitive cell. On its own mesh of k-points, that structure's gap is 2.6 eV in r²SCAN+rVV10.", "No moments survive from a start with parallel spins.", "The band gap is indirect, from a point near k = (0, 0.06, 0.5) to a point near k = (0.46, 0, 0.81). The least direct gap lies at Γ. Here k is in the reciprocal axes of the conventional cell."]}, "run_times": {"relaxation_and_ground_state": ["The learned potential PET-MAD, first guess at the structure, which DFT may not use (7 atoms): 11 s on 4 vCPUs (AMD EPYC).", "Our DFT code, r²SCAN+rVV10 single point, 3 runs (7 atoms, 49 k-points): from 5 s to 9 s (spin-polarised) on 4 vCPUs (Intel Xeon), summing to 23 s.", "Our DFT code, r²SCAN+rVV10 relaxation, 2 runs (7 atoms, 7 steps): 10 s (25 k-points) and 13 s (49 k-points) on 4 vCPUs (Intel Xeon).", "Our DFT code, r²SCAN+rVV10 relaxation (7 atoms, 196 k-points, 4 steps): 7 s on 16 vCPUs (Intel Xeon).", "Our DFT code, r²SCAN+rVV10 single point with band energies, 3 runs (7 atoms, 49 k-points): from 5 s (bands at 12 k-points) to 7 s (bands at 43 k-points) on 4 vCPUs (Intel Xeon), summing to 18 s.", "Our DFT code, r²SCAN+rVV10+SOC single point with band energies, 2 runs (7 atoms, 49 k-points): 6 s (bands at 10 k-points) and 6 s (with a search for the band edges over many further k-points) on 16 vCPUs (Intel Xeon).", "Together these used 10 vCPU-minutes."]}}